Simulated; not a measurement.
{"formula": "Ca2NiRhN2", "space_group": "Pmmm", "property": "optical response and colour of a metal", "method": {"name": "r²SCAN", "program": "dft", "known_error": "In our tests on 21 metals, its reflectance near 633 nm missed the measured one by 4 percentage points in the median, but by 19 to 28 in copper, TiN and AuAl₂, and in an earlier test by 38 in VN."}, "notes": ["The spectrum is that of independent particles, without local fields or spin–orbit coupling. The free electrons' damping isn't calculated, but taken as 0.1 eV. The transitions between bands are smeared by 0.1 eV, and their lifetimes, which would smooth peaks and dips, are left out.", "The lowest plasmon is taken as the first energy at which ε₁ rises through zero with an ε₂ under 2, or under 5 if that zero is sharp. The strongest peak of energy loss can lie far higher."], "structure": {"cell": {"a": 3.501, "b": 3.735, "c": 7.087}, "sites": [["Ca", "2q", 0, 0, 0.2461], ["Ni", "1f", 0.5, 0.5, 0], ["Rh", "1h", 0.5, 0.5, 0.5], ["N", "1d", 0.5, 0, 0.5], ["N", "1e", 0, 0.5, 0]], "relaxed_in": "r²SCAN", "starting_structure": "a calculated one from the Open Quantum Materials Database"}, "values": {"unscreened_plasma_energy_of_free_electrons_eV": 4.98, "least_unscreened_plasma_energy_over_polarisations_eV": 1.37, "polarisation_of_plasmon_and_onset": "along b", "lowest_plasmon_eV": 7.65, "interband_onset_eV": null, "reflectance_percent": {"450 nm": 39, "550 nm": 41, "633 nm": 50, "650 nm": 51}, "permittivity_at_633_nm": {"ε1": -1.5, "ε2": 4.9}, "interband_ε2": {"0.5 eV": 32, "0.75 eV": 14, "1 eV": 9.2, "1.25 eV": 6.2, "1.5 eV": 4.5, "2 eV": 4.5, "3 eV": 5.7, "5 eV": 3.1}, "plasmonic_quality_−ε1/ε2_at_633_nm": 0.3, "colour_CIELAB": {"L*": 71, "a*": 5, "b*": 5, "C*": 7}, "sunlight_absorbed_by_an_opaque_piece_percent": 45, "daylight_through_a_10_nm_film_percent": 51, "width_of_hyperbolic_range_eV": 0.7, "absorption_of_a_small_sphere_in_water_um2_per_um3": {"400 to 700 nm": 31, "700 to 1350 nm": 6.5}, "mean_interband_ε2_from_800_to_2500_nm": 11}, "ground_state": {"method": "r²SCAN", "program": "dft", "energy_above_hull_meV_per_atom": null, "magnetic_order": "none"}, "notes_on_the_results": {"notes": ["A reflectance is a flat surface's at normal incidence, and the colour is that of its mirror reflection in daylight. They and ε are means over polarisations. The film is free-standing, and the sunlight is AM1.5G. The sphere is far smaller than the wavelength, and a value for a range is a mean over photon energy.", "The crystal is so anisotropic that the film is calculated from the whole tensor of ε, and not from its mean. The film's value is the daylight that passes through flat grains which are much wider than the wavelength, averaged over all their orientations, for unpolarised light that falls face on. A single crystal 10 nm thick would pass 45 to 58%, depending on its orientation. A film whose grains are far smaller than its thickness would pass 52%, by Bruggeman's effective medium. We haven't tested either model of the grains against a measured film, and grains of a size between them can give a value outside both.", "The free electrons' plasma energy is 4.98 eV (5.7 along a, 6.4 along b and 1.4 along c). The plasmon is given for light polarised along b, where the crystal conducts best. That polarisation's ε₁ first rises through zero at 3.89 eV, but with an ε₂ of 3.6 that is too damped to count as a plasmon. With such a loss a zero counts only if its width is under a fifth of its energy, and this one's width is 1.87 eV. The lowest zero that is sharp, or has little loss, is the plasmon at 7.65 eV. By axis, the lowest plasmons are: none under 8 eV (a zero at 3.61 eV is too damped) along a, 7.65 eV (a zero at 3.89 eV is too damped) along b and none under 8 eV (a zero at 0.47 eV is too damped) along c.", "Up to 8 eV, the mean ε₂ of the transitions between bands has local peaks of 9.5 at 3.6 eV and 4.3 at 5.6 eV. For light polarised along b, the ε₂ of the transitions between bands is already over 1 at 0.3 eV, the lowest energy that is looked at, so no onset is given. A clear window, in which it stays under 1 just above the plasmon, is looked for only where the plasmon lies under 5 eV.", "At 633 nm, by axis, ε is −4.8 + 4.9i along a, −7.2 + 6.5i along b and 7.6 + 3.4i along c. Depending on the polarisation, it reflects 59% along a, 65% along b and 25% along c, a contrast of 41 points by the unrounded values.", "Between 0.5 and 5 eV, a small sphere of it in water absorbs with its most prominent peak at 4.22 eV, where its cross-section for each volume is 70 μm² per μm³ and ε is −2.8 + 3.5i for the polarisation that absorbs most. The sphere's plasmon needs ε₁ near −3.5 and a small ε₂.", "From 1.39 eV to 2.09 eV the crystal is hyperbolic: ε₁ is negative for one polarisation and positive for another, and in both larger in size than ε₂. The loss matters least at 1.63 eV, where ε is −8.3 + 5.6i along a, −11 + 6.6i along b and 6.2 + 3.6i along c. Its lower end is set by the positive ε₁, and just beyond it ε is 4.7 + 4.8i along c. Its upper end is set by the negative ε₁, and just beyond it ε is −6.0 + 6.0i along b. The next widest such range is from 0.71 to 1.02 eV."]}, "run_times": {"this_property": ["r²SCAN single point with independent-particle optics (6 atoms, 648 k-points, 324-point k-mesh for the optics, 83 bands, k·p interpolation between the k-points): 60 s on 4 vCPUs (AMD EPYC)."]}}